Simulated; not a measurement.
{"formula": "Sr2Au15In2", "space_group": "R-3m", "property": "Mössbauer parameters", "of": {"nucleus": "197Au"}, "method": {"name": "r²SCAN", "program": "dft", "known_error": "Those of linear gold(I) were 11 to 38% too small, and those of square-planar gold(III) up to 1.9 mm/s off, most of all where the measured one is near zero."}, "notes": ["Spin–orbit coupling is left out, which can move the gradients at and beside Au and In. In our tests it moved some heavy elements' by next to nothing, and Bi's in Bi₂Se₃ by over half.", "Where the asymmetry is near 1, the signs and Vzz's axis say little."], "values": {"sites": {"Au1": {"isomer_shift_mm_per_s": null, "quadrupole_splitting_mm_per_s": 1.96, "Vzz_1e21_V_per_m2": 16.4, "asymmetry": 0.89, "Vzz_axis": "at right angles to c"}, "Au2": {"isomer_shift_mm_per_s": null, "quadrupole_splitting_mm_per_s": -2.25, "Vzz_1e21_V_per_m2": -21.2, "asymmetry": 0.08, "Vzz_axis": "at 26° to its shortest bond (to Au)"}, "Au3": {"isomer_shift_mm_per_s": null, "quadrupole_splitting_mm_per_s": -2.32, "Vzz_1e21_V_per_m2": -20.7, "asymmetry": 0.59, "Vzz_axis": "at right angles to c"}}}, "structure": {"cell": {"a": 9.706, "c": 14.268}, "sites": [["Sr", "6c", 0, 0, 0.3487], ["Au", "9d", 0.5, 0, 0.5], ["Au", "18f", 0.3145, 0, 0], ["Au", "18h", 0.1637, 0.8363, 0.4881], ["In", "6c", 0, 0, 0.1006]], "relaxed_in": "r²SCAN", "starting_structure": "a calculated one from the Alexandria database"}, "ground_state": {"method": "r²SCAN", "program": "dft", "energy_above_hull_meV_per_atom": 31, "magnetic_order": "none"}, "notes_on_the_results": {"notes": ["The parameters are for atoms at rest. Velocities are for the γ ray of 77.3 keV. The splitting has the sign of eQVzz, for the ground level's tabulated quadrupole moment Q of +547 mb (Stone, IAEA, INDC(NDS)-0833, 2021). A site's number counts its element's sites in the structure's order.", "At Au1 the isomer shift comes out as +0.64 mm/s.", "At Au2 the isomer shift comes out as +1.15 mm/s.", "At Au3 the isomer shift comes out as +0.85 mm/s.", "By Löwdin's projections in the DFT code, Au1's d orbitals hold 9.71 electrons, and dxy + dx²−y² − (dxz + dyz)/2 − dz² is +0.01, with z along the axis of Vzz; Au2's d orbitals hold 9.76 electrons, and dxy + dx²−y² − (dxz + dyz)/2 − dz² is +0.02, with z along the axis of Vzz; Au3's d orbitals hold 9.72 electrons, and dxy + dx²−y² − (dxz + dyz)/2 − dz² is +0.03, with z along the axis of Vzz. These counts move charge from anions to cations, so they compare only between sites with like neighbours, and to about 0.03 electron. A positive imbalance makes Vzz more positive, but uneven p orbitals, which aren't counted, often outweigh it.", "The isomer shift is against a source in Pt, from the density at the nucleus by a straight line that is fitted to the measured shifts of 12 sites. It misses those by nearly a fifth of their range, so the shift isn't given as a value."]}, "run_times": {"this_property": ["r²SCAN single point with electric field gradients (19 atoms, 9×9×9 k-mesh): 70 s on 16 vCPUs (Intel Xeon).", "r²SCAN single point with electric field gradients on a coarser k-mesh as a check (19 atoms, 256 k-points): 91 s on 4 vCPUs (Intel Xeon).", "r²SCAN single point (19 atoms, 256 k-points): 36 s on 16 vCPUs (Intel Xeon).", "Together these used 34 vCPU-minutes."]}}